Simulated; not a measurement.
{"formula": "SbI3Cl8", "space_group": "P-1", "property": "orbital make-up of the electronic states", "method": {"name": "r²SCAN+rVV10, with Löwdin's projections of the states", "program": "our DFT code", "known_error": "In our tests on 61 crystals, our DFT code and VASP agreed within 0.05 eV on a centre and 1 point on a share nine times in ten, but another choice of orbitals often changes a share by 10 to 60% of itself, and typically moves a centre by 0.1 eV, or by 0.3 for an early metal's d and 0.7 for a metal's p."}, "notes": ["Our DFT code projects the states on free atoms' orbitals, made orthogonal by Löwdin's method, and our own script averages over energy, so counts and shares are approximate.", "A shell's centre is the mean energy of the middle 80% of its filled states, over all its element's atoms, and its marks are the means around their 10% and 90% points. Its count includes its share of the bonds, so a formally empty shell has one too.", "Energies are from the valence-band top, and states are counted down to −17 eV. A shell may have gaps between its marks, so its centre is a mean and needn't be a level. Weight in a distant band can pull a mark far out, and the centre too.", "The shares of the highest filled and the lowest empty state are means over any states that are degenerate with them. Those within 0.3 eV can differ, since a flatter band nearby can outweigh that state.", "The rest of the states lies in shells that aren't named, such as most elements' outer s, or in no orbital, as between the atoms.", "These states are calculated without spin–orbit coupling, which would split I 5p and Sb 5p.", "The remaining notes are on the crystal's structure and ground state.", "The gap of a halide in r²SCAN+rVV10 is typically 25 to 35% too narrow, by our tests."], "structure": {"cell": {"a": 7.024, "b": 7.021, "c": 7.689, "alpha": 88.47, "beta": 82.91, "gamma": 82.08}, "sites": [["Sb", "1a", 0, 0, 0], ["I", "1g", 0, 0.5, 0.5], ["I", "2i", 0.3428, 0.2669, 0.3263], ["Cl", "2i", 0.114, 0.9662, 0.6997], ["Cl", "2i", 0.1711, 0.2819, 0.0099], ["Cl", "2i", 0.2789, 0.7927, 0.0698], ["Cl", "2i", 0.5011, 0.2548, 0.5814]], "relaxed_in": "r²SCAN+rVV10", "starting_structure": "a measured one from the Crystallography Open Database"}, "values": {"filled_shells": {"Sb 5s": {"electrons_per_atom": 1.3, "centre_eV": -11.1, "lower_mark_eV": -16.4, "upper_mark_eV": -8.9}, "Sb 5p": {"electrons_per_atom": 2.2, "centre_eV": null, "lower_mark_eV": null, "upper_mark_eV": -4.6}, "I 5p": {"electrons_per_atom": 4.6, "centre_eV": -2.24, "lower_mark_eV": -5.6, "upper_mark_eV": -0.3}, "Cl 3p": {"electrons_per_atom": 5.3, "centre_eV": -2.49, "lower_mark_eV": -5.0, "upper_mark_eV": -1.2}}, "shares_within_0.3_eV_of_the_valence_band_top_percent": {"I 5p": 82, "Cl 3p": 17, "the rest": 1}, "shares_within_0.3_eV_of_the_conduction_band_bottom_percent": {"Cl 3p": 60, "Sb 5s": 32, "I 5p": 4, "the rest": 4}, "shares_of_the_highest_filled_state_percent": {"I 5p": 82, "Cl 3p": 18, "the rest": 1}, "shares_of_the_lowest_empty_state_percent": {"Cl 3p": 59, "Sb 5s": 32, "I 5p": 4, "the rest": 5}}, "ground_state": {"method": "r²SCAN+rVV10", "program": "our DFT code", "energy_above_hull_meV_per_atom": 0, "magnetic_order": "none"}, "notes_on_the_results": {"notes": ["Part of Sb 5p lies far down, among the s bands, which pull its lower mark down to −15.2 eV, and can pull its centre too, which comes out at −8.04 eV, so neither is given as a value."]}, "run_times": {"this_property": ["Our DFT code, r²SCAN+rVV10 single point with density of states (12 atoms, 4×4×4 k-mesh, 8×8×8 k-mesh for the density of states): 54 s on 16 vCPUs (AMD EPYC)."]}}